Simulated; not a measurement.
{"capacitor": "A film of polar (Pca2₁) Hf₀.₅Zr₀.₅O₂ (001), 8 cation planes thick, at the polar bulk's lattice, between Cu(001) electrodes", "model": "It's a periodic stack at 0 K, which starts as one domain with abrupt, coherent interfaces, though the search may move their outermost anions. One slab of the electrode joins the film's top to the next image's bottom, which shorts the capacitor. The cell's area is 26.4 Å², each plane has 2 of the film's cations, and the electrodes are strained onto it. The alloy is one ordered arrangement, with the same composition in every layer, so its gap can differ from a random alloy's. Unless a change is named, the film starts stoichiometric, with each face ending in half of a plane of O, one for each outermost cation. Polarisation is counted from the cubic fluorite's, with every O kept between its two planes of cations.", "method": "Plane-wave PAW DFT in VASP 6.6.1 at 520 eV, with 6 irreducible k-points, Gaussian smearing of 0.15 eV and no spin. For each face the learned potential PET-MAD proposed structures, from a basin-hopping search of the registry and the outermost atoms' places, at one orientation of the electrode. The whole stack's atoms and its third cell vector were then relaxed in r²SCAN+rVV10, with PET-MAD proposing the steps. Every other method is a single point on that structure. A barrier is the distance from the Fermi level to the film's band edge, extrapolated to its outermost cations along the straight line of the electrostatic potential at its middle's atoms, whose slope is the field. In a polar (001) fluorite that line is fitted with a tail from each face, which falls to 31% a plane, so its field is the one that the middle would have without the faces' distortions. r²SCAN+rVV10's edges are those of a crystal that repeats the film's middle, on a Γ-centred mesh and without spin–orbit coupling. Each other method's edges are those, moved by its difference from r²SCAN+rVV10 in the bulk. r²SCAN+rVV10, PBEsol, LDA and RPBE, whose gaps are too small, are each self-consistent in the whole stack. The values with HSE06's edges keep r²SCAN+rVV10's potential and Fermi level in the stack. The polarisation is the Berry phase of the crystal that repeats the middle, and the displacement field adds the electrons' response to the film's field, by PBEsol's optical permittivity. A layer's offset is null where it lacks a fifth or more of the bulk's anions. A contact is a pair within 1.2 times the sum of its covalent radii, and isn't a bond where anions lie between two metals.", "known_errors": "These ideal interfaces miss our marks against measured ones, which are rough, oxidised and full of defects. Our 52 barriers with HSE06's edges are a mean of 0.6 eV (28%) off, counting three that we couldn't calculate as wholly wrong, and their changes between electrodes 0.47 eV (94%), with 71% of signs right. In GaN the Fermi level always came out too near the valence band, by up to 1.2 eV. In our own tests, HSE06 in the whole stack differed from its edges alone by a mean of 0.15 eV, and by up to 0.7 (25%). An electrode twice as thick moved two stacks' barriers by up to 0.07 eV (3%), and Quantum ESPRESSO matched VASP's PBEsol barriers to a mean of 0.01 eV (under 1%). The barriers' changes on switching also miss our mark. Eight are a mean of 0.7 eV (130%) from measured ones, which is worse than guessing no change. SrRuO₃'s screening length on BaTiO₃ is 2.1 and 3.4 times two measured ones. An electrode twice as thick moved two stacks' changes by 0.05 eV (14 and 10%). Faces of nearly the same energy can have very different barriers, and the search can miss a lower one. Between HfO₂, Hf₀.₅Zr₀.₅O₂ and ZrO₂ on one electrode, beyond the usual shift between those films, 30% of the barriers differed by over 0.25 eV (14% of their mean), and the worst by 2.5 eV, which can reverse the change on switching. So such a difference may come from the face that was found, and not from the film or electrode.", "numerical_checks": "The relaxation took 4 DFT points, and left a largest force of 0.025 eV/Å. With the faces' tails fitted, r²SCAN+rVV10's voltage across the film, as the top's barrier less the bottom's, is 0.36 V, where a plain line gives 0.08. A single point with spin ended with no moment over 0.05 µB. A finer k-mesh moves PBEsol's barriers by up to 0.023 eV (0.6% of its gap), and the voltage across the film from 0.325 to 0.349 V (by 7%).", "the_film's_bulk": {"lattice": "stress-free", "atoms_in_its_cell": 12, "that_cell's_r²SCAN+rVV10_edges_A": [5.245, 5.035, 5.057], "angles_deg": [90.0, 90.0, 90.0], "gaps_eV": {"r²SCAN+rVV10": 4.59, "PBEsol": 4.03, "LDA": 3.97, "RPBE": 4.14, "TASK": 5.33, "HSE06": 5.75}, "the_polar_phase's_r²SCAN+rVV10_polarisation_across_the_film_uC_per_cm2": 54.7, "its_PBEsol_optical_permittivity": 5.22}, "the_electrodes": {"crystal": "fcc Cu", "face": "Cu(001)", "r²SCAN+rVV10_bulk_a_b_c_A": [3.569, 3.569, 3.569], "principal_strains_to_fit_the_film_percent": [3.9, -0.2], "atomic_planes": 6, "atoms_in_its_first_plane": {"Cu": 4}}, "on_switching": {"about": "The downward state is the upward one inverted. Each polarity has its own lowest interfaces, so these include any change in their bonding or registry, which a real electrode may not follow. The effective screening length is ε₀ times the barrier's change over the displacement field's, and is negative where that bonding outweighs the imperfect screening.", "either_electrode": {"electron_barrier_with_the_polarisation_pointing_away_less_towards_it_eV": {"r²SCAN+rVV10": -0.36, "PBEsol": -0.33, "LDA": -0.32, "RPBE": -0.34, "the_methods_agree_in_sign": "yes", "PBEsol_on_a_finer_k-mesh": -0.35}, "r²SCAN+rVV10_effective_screening_length_A": -0.027}}, "polarised_upwards": {"outcome": "It stays polar, with 106% of the bulk's polarisation across its middle.", "between_the_outermost_cation_planes_A": 17.56, "barriers_at_the_bottom_and_top_eV": {"HSE06's edges on r²SCAN+rVV10's line-up": {"for_electrons": [2.19, 2.54], "for_holes": [3.57, 3.21]}, "r²SCAN+rVV10": {"for_electrons": [1.76, 2.12], "for_holes": [2.84, 2.48]}, "PBEsol": {"for_electrons": [1.53, 1.85], "for_holes": [2.5, 2.18]}, "LDA": {"for_electrons": [1.48, 1.8], "for_holes": [2.5, 2.18]}, "RPBE": {"for_electrons": [1.58, 1.92], "for_holes": [2.57, 2.23]}, "PBEsol_on_a_finer_k-mesh": {"for_electrons": [1.51, 1.86], "for_holes": [2.52, 2.18]}}, "upward_field_in_the_film_MV_per_cm": {"r²SCAN+rVV10": 2.0, "PBEsol": 1.9, "LDA": 1.8, "RPBE": 1.9}, "r²SCAN+rVV10_in_the_middle": {"upward_polarisation_of_its_structure_at_no_field_uC_per_cm2": 57.8, "upward_displacement_field_uC_per_cm2": 58.7, "strain_across_the_film_percent": -0.2}, "r²SCAN+rVV10_cation_planes_from_the_bottom": {"height_A": [0.0, 2.51, 5.04, 7.57, 10.1, 12.62, 15.12, 17.56], "cations'_offset_above_their_layer's_anions_A": [null, 0.3, 0.31, 0.31, 0.31, 0.32, 0.33, null], "that_offset_in_the_bulk_A": [0.29, 0.29, 0.29, 0.29, 0.29, 0.29, 0.29, 0.29], "states_at_the_Fermi_level_per_eV_and_cation": [0.054, 0.0036, 0.00024, 2.8e-05, 5.4e-05, 0.00079, 0.0085, 0.15], "cations'_mean_Bader_charge_e": [2.58, 2.68, 2.68, 2.68, 2.68, 2.68, 2.68, 2.45]}, "r²SCAN+rVV10_interfaces": {"bottom": {"outermost_cations_to_the_electrode's_first_plane_A": 2.74, "that_plane's_buckling_A": 0.02, "outermost_non-metals'_heights_beyond_those_cations_A": {"O": [1.26, 1.26]}, "contacts_from_the_film_to_the_electrode": [{"pair": "O–Cu", "per_nm2": 15.1, "shortest_and_mean_A": [1.97, 1.98]}, {"pair": "Zr–Cu", "per_nm2": 7.6, "shortest_and_mean_A": [3.04, 3.05]}, {"pair": "Hf–Cu", "per_nm2": 7.6, "shortest_and_mean_A": [3.05, 3.06]}], "Bader_charge_of_the_electrode's_nearer_half_e_per_nm2": 2.32, "outermost_non-metals'_mean_Bader_charges_e": {"O": -1.24}, "search": "Of 192 structures relaxed on PET-MAD, no other was distinct and low enough to try in DFT."}, "top": {"outermost_cations_to_the_electrode's_first_plane_A": 2.39, "that_plane's_buckling_A": 0.04, "outermost_non-metals'_heights_beyond_those_cations_A": {"O": [0.34, 0.36]}, "contacts_from_the_film_to_the_electrode": [{"pair": "O–Cu", "per_nm2": 7.6, "shortest_and_mean_A": [2.08, 2.09]}, {"pair": "Zr–Cu", "per_nm2": 15.1, "shortest_and_mean_A": [2.86, 3.01]}, {"pair": "Hf–Cu", "per_nm2": 15.1, "shortest_and_mean_A": [2.88, 3.03]}], "Bader_charge_of_the_electrode's_nearer_half_e_per_nm2": -1.28, "outermost_non-metals'_mean_Bader_charges_e": {"O": -1.27}, "search": "Of 192 structures relaxed on PET-MAD, no other was distinct and low enough to try in DFT."}}, "r²SCAN+rVV10_structure": {"formula": "O32Zr8Hf8Cu24", "cell_A": [[0.002, 5.035, 0.0], [-5.245, 0.0, 0.0], [-0.599, 2.499, 31.38]], "atoms_x_y_z_A": "Cu -4.14 0.05 -6.23; Cu -1.52 0.05 -6.23; Cu -1.51 2.55 -6.23; Cu -4.13 2.55 -6.23; Cu -2.83 3.82 -4.51; Cu -0.21 3.81 -4.51; Cu -2.83 1.30 -4.46; Cu -0.21 1.29 -4.46; Cu -1.50 2.51 -2.75; Cu -4.16 2.51 -2.75; Cu -4.13 0.08 -2.74; Cu -1.53 0.08 -2.73; O -1.53 3.80 -1.26; O -4.16 3.81 -1.26; Zr -2.80 2.69 -0.01; Hf -0.17 4.85 0.01; O -1.91 0.92 0.61; O -4.55 1.58 0.64; O -3.88 3.99 1.26; O -1.24 3.56 1.26; Hf -5.07 2.59 2.50; Zr -2.45 4.99 2.51; O -3.31 1.65 3.17; O -0.68 0.90 3.20; O -4.02 3.99 3.76; O -1.38 3.58 3.76; Hf -0.17 4.94 5.04; Zr -2.79 2.62 5.05; O -1.94 0.88 5.69; O -4.57 1.62 5.72; O -3.87 3.99 6.30; O -1.22 3.57 6.30; Zr -2.45 4.96 7.57; Hf -5.07 2.62 7.57; O -3.30 1.66 8.22; O -0.67 0.90 8.24; O -4.02 4.00 8.83; O -1.37 3.58 8.83; Hf -0.17 4.95 10.09; Zr -2.79 2.61 10.10; O -1.95 0.87 10.72; O -4.58 1.64 10.75; O -3.87 4.00 11.36; O -1.23 3.57 11.36; Hf -5.06 2.62 12.61; Zr -2.44 4.97 12.62; O -3.26 1.71 13.19; O -0.63 0.85 13.21; O -4.00 4.01 13.90; O -1.35 3.55 13.90; Hf -0.19 4.94 15.11; Zr -2.81 2.62 15.13; O -2.03 0.79 15.57; O -4.66 1.72 15.59; O -3.95 4.05 16.47; O -1.30 3.54 16.47; Hf -5.05 2.55 17.54; Zr -2.44 5.03 17.57; O -3.22 1.80 17.90; O -0.61 0.77 17.92; Cu -3.44 1.32 19.93; Cu -0.81 1.26 19.93; Cu -0.80 3.76 19.95; Cu -3.43 3.84 19.98; Cu -2.12 0.04 21.66; Cu -4.74 2.53 21.67; Cu -2.11 2.53 21.68; Cu -4.74 0.04 21.68; Cu -0.80 3.80 23.40; Cu -3.43 3.80 23.40; Cu -3.43 1.29 23.43; Cu -0.80 1.28 23.43"}}, "run_times": ["r²SCAN+rVV10 relaxation of the film's bulk crystal in VASP (12 atoms): 974 s on 32 vCPUs (AMD EPYC).", "r²SCAN+rVV10, PBEsol, LDA, RPBE, TASK band edges of the film's bulk crystal in VASP (12 atoms): 110 s on 32 vCPUs (AMD EPYC).", "HSE06 band edges of the film's bulk crystal in VASP (12 atoms): 2,856 s on 32 vCPUs (AMD EPYC).", "r²SCAN+rVV10 Berry phases and PBEsol optical permittivity of the film's bulk crystal in VASP (12 atoms): 1,084 s on 32 vCPUs (AMD EPYC).", "r²SCAN+rVV10 relaxation of an electrode's bulk crystal in VASP (4 atoms): 247 s on 16 vCPUs (AMD EPYC).", "search for an interface's structure with the learned potential PET-MAD, 2 runs (48 atoms): 255 to 343 s each on 32 vCPUs (AMD EPYC, Intel Xeon).", "first relaxation of a capacitor with the learned potential PET-MAD (72 atoms): 14 s on 8 vCPUs (AMD EPYC).", "r²SCAN+rVV10 relaxation of a capacitor in VASP, with steps from PET-MAD (72 atoms): 1,445 s on 32 vCPUs (Intel Xeon).", "r²SCAN+rVV10 single point of a capacitor in VASP, with Bader charges by critic2 (72 atoms): 564 s on 32 vCPUs (AMD EPYC).", "PBEsol, LDA, RPBE single points of a capacitor in VASP (72 atoms): 532 s on 32 vCPUs (AMD EPYC).", "PBEsol single point of a capacitor in VASP (72 atoms): 559 s on 32 vCPUs (AMD EPYC).", "r²SCAN+rVV10 single point of a capacitor with spin in VASP (72 atoms): 1,572 s on 32 vCPUs (AMD EPYC).", "single points of a capacitor in VASP, with no result: 922 s on 32 vCPUs (AMD EPYC).", "r²SCAN+rVV10 band edges and Berry phase of a crystal that repeats the film's middle in VASP (12 atoms): 81 s on 32 vCPUs (AMD EPYC)."]}